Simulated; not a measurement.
{"formula": "RbSc2Br6", "space_group": "C2/m", "property": "refractive index and optical absorption", "method": {"name": "r²SCAN+rVV10 by independent particles, moved to HSE06's gap, without excitons, local fields, phonons or spin–orbit coupling", "program": "dft", "known_error": "We have no test on magnets, and in our tests on 54 other crystals with direct gaps over 1.2 eV, it missed the refractive index measured below the gap by 3% on average."}, "notes": ["In a magnet one shift for all transitions is crude, and those within an ion's own shell, which colour many such crystals, are missing.", "The onsets share the error of HSE06's gap. We have no test on such magnets, and in our tests on 44 magnetic insulators of 3d metals HSE06 missed the measured gap by 0.7 eV on average.", "The remaining notes are on the crystal's structure and ground state.", "Without a U, the gap in r²SCAN+rVV10 of a compound with moments on an open d shell can be several times too narrow.", "r²SCAN+rVV10 can choose the wrong magnetic order, or give one to a crystal that really has none."], "structure": {"cell": {"a": 6.831, "b": 11.561, "c": 7.878, "beta": 92.43}, "sites": [["Rb", "2a", 0, 0, 0], ["Sc", "4h", 0, 0.3483, 0.5], ["Br", "4i", 0.3714, 0, 0.7229], ["Br", "8j", 0.1682, 0.1768, 0.3108]], "relaxed_in": "r²SCAN+rVV10", "starting_structure": "a calculated one from the Alexandria database"}, "values": {"refractive_index_at_long_wavelengths": 1.94, "electronic_permittivity": 3.82, "refractive_index_at_589_nm": 1.49, "refractive_index_at_589_nm_by_polarisation": {"along b": 0.94, "at 8° from a": 1.7, "nearly perpendicular to the ab plane": 1.83}, "birefringence_at_long_wavelengths": 0.405, "birefringence_at_589_nm": 0.896, "abbe_number": null, "onset_of_direct_absorption_at_1_per_μm_eV": 1.63, "onset_above_band_gap_eV": 0.09, "onset_of_direct_absorption_at_10_per_μm_eV": 1.84, "direct_absorption_at_589_nm_per_μm": 25, "efficiency_of_an_ideal_solar_cell_0.5_μm_thick_by_direct_absorption_percent": 20.4}, "ground_state": {"method": "r²SCAN+rVV10", "program": "dft", "energy_above_hull_meV_per_atom": 22, "magnetic_order": "antiferromagnetic"}, "notes_on_the_results": {"notes": ["Every transition is moved up by 0.77 eV, which makes the least direct gap 1.55 eV, as in HSE06. That is also its band gap, to within 0.02 eV.", "The transition across r²SCAN+rVV10's least direct gap is forbidden or nearly so: its Kane energy 2|p|²/m is under 0.01 eV. No transition at that point up to 3.0 eV higher has a mean Kane energy of 1 eV.", "Some polarisation reaches 1 per μm at 1.59 eV, and each has done so by 1.90 eV. But they don't all reach it at once until 5.00 eV.", "Up to 9 eV, the mean ε₂, smoothed by 0.1 eV, has peaks of 5.3 at 2.0 eV, 0.12 at 3.5 eV, 3.3 at 5.8 eV and 3.8 at 6.6 eV.", "Light of 589 nm lies above the direct gap, so the index there is the real part of a complex one, which we haven't tested and which can change fast with the wavelength. The mean index doesn't rise from 656 nm to 486, where it is 2.50 and 1.50, so it has no Abbe number.", "The mean indices, the absorption, its onsets and the efficiency are from n and k averaged over the three principal polarisations, whose permittivities are the eigenvalues of the complex tensor. The electronic permittivity is the mean of those eigenvalues in the static limit, and so needn't be the mean index squared. At 589 nm the three polarisations have indices of 0.94, 1.70 and 1.83, and coefficients 4πk/λ of 73, 1.6 and 0.54 per μm. The onsets that are given for single polarisations are for linear ones, which needn't be these. Where the polarisations differ much, a real film or powder can be far from their mean, depending on its grains' size and orientation. For the first polarisation, ε₁ is negative, and a flat face would reflect 76% of the light, so the coefficient says how fast light dies away inside the crystal, and not how much of a beam is absorbed. Strong transitions at lower photon energies push at least one polarisation's ε₁ near or below zero there. Local fields and those transitions' lifetimes would move and weaken that resonance, so the values at this wavelength are only rough.", "Sunlight (AM1.5G) offers 27.7 mA/cm² above the band gap of 1.54 eV, of which a film 500 nm thick on a mirror, with no reflection at its front, absorbs 18.0. With only the radiative loss of a perfect absorber with that gap, a film's efficiency would be 20.4%.", "At photon energies where a polarisation has a negative ε₁ and an ε₂ under 0.05, it reflects light and hardly absorbs it, so its k counts as zero in the absorption, the onsets and the efficiency.", "The remaining notes are on the crystal's structure and ground state.", "The crystal's relaxation began in space group P-31m with 9 atoms in the primitive cell, and didn't keep that symmetry."]}, "run_times": {"this_property": ["HSE06 single point with band energies (18 atoms, 12 k-points, bands at 8 k-points, spin-polarised): 57 s on 32 vCPUs (Intel Xeon).", "r²SCAN+rVV10 single point with independent-particle optics (18 atoms, 72 k-points, 36-point k-mesh for the optics, 199 bands, k·p interpolation between the k-points, spin-polarised): 2.5 min on 16 vCPUs (Intel Xeon).", "r²SCAN+rVV10 single point with independent-particle optics (18 atoms, 72 k-points, 1 k-point for the optics, 50 empty bands, spin-polarised): 52 s on 16 vCPUs (Intel Xeon).", "Together these used 83 vCPU-minutes."]}}